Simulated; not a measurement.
{"formula": "CsNa2GaF6", "space_group": "R3", "property": "band gap", "method": {"name": "HSE06, without phonons or spin–orbit coupling, but for the values that name the coupling", "program": "dft"}, "notes": ["HSE06's band edges were sought on its k-mesh, at points where the ground state's bands lie at or near their edges, and where its own levels pointed to a narrower gap. So a place that symmetry doesn't fix is usually taken from those bands, and is only rough.", "Coordinates of k are in the reciprocal axes of the conventional cell."], "structure": {"cell": {"a": 5.835, "c": 15.842}, "sites": [["Cs", "3a", 0, 0, 0], ["Na", "3a", 0, 0, 0.2147], ["Na", "3a", 0, 0, 0.7359], ["Ga", "3a", 0, 0, 0.5386], ["F", "9b", 0.0473, 0.2969, 0.4757], ["F", "9b", 0.1469, 0.7704, 0.2822]], "relaxed_in": "r²SCAN", "starting_structure": "a calculated one from the Alexandria database"}, "values": {"band_gap_eV": 8.06, "gap_type": "indirect", "valence_top_at": "near k = (0, 0, 1.2)", "conduction_bottom_at": "Γ", "least_direct_gap_eV": 8.17, "least_direct_gap_at": "Γ", "band_gap_with_spin_orbit_eV": 8.01}, "ground_state": {"method": "r²SCAN", "program": "dft", "energy_above_hull_meV_per_atom": 75, "band_gap_eV": 6.72, "magnetic_order": "none"}, "notes_on_the_results": {"notes": ["The gap with spin–orbit coupling is HSE06's, less the 0.05 eV that the coupling takes from the gap in r²SCAN on this structure."], "on_the_method": {"known_error": "In our tests on 19 halides to which it gave over 6 eV, HSE06 was 2 eV narrower than the measured gap on average."}}, "run_times": {"this_property": ["HSE06 single point with band energies (10 atoms, 50 k-points, bands at 3 k-points): 17 s on 16 vCPUs (Intel Xeon).", "r²SCAN+SOC single point with band energies (10 atoms, 4×4×4 k-mesh, with a search for the band edges over many further k-points): 24 s on 16 vCPUs (Intel Xeon).", "Together these used 11 vCPU-minutes.", "Of these, the runs added for a study of the band edges with spin–orbit coupling (methods run: r²SCAN+SOC) used 6.4 vCPU-minutes.", "A calculation may also rest on runs that weren't added for it."]}}